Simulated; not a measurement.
{"formula": "Ba3YbRuIrO9", "space_group": "P6_3mc", "property": "magnetic ground state among collinear orders", "method": {"name": "r²SCAN", "program": "dft", "known_error": "On compounds of Ce, Yb and the actinides in our tests, it told rightly whether a magnet has a net moment or is an antiferromagnet in 29 of 41, and gave moments to 30 of 43 that have no magnetic order. Its competing phases and elements may have used any of our builds. Put on one zero, their energies agreed within 0.13 meV per atom in nine of ten, but about one magnetic run in fifty ended in another state."}, "notes": ["The moments are spins alone, and a site's is that within a sphere whose radius is about 0.4 of its atom's shortest bond. That holds only a third to three quarters of a 4d or 5d ion's spin.", "A label such as O1 counts that element's sites, in the structure's order.", "The values with spin–orbit coupling rest on a further run, with no atom moved and the spins started along c. All the others leave it out.", "r²SCAN binds trivalent Yb too weakly, by about 0.6 eV for each Yb atom beyond its usual error, and divalent YbCl₂ by 0.4, in our tests against measurement. It also puts Yb's filled 4f levels too high, which narrows the gap of a compound of divalent Yb or closes it.", "Beside the open 4f shell of trivalent Ce, Eu or Yb, the gap in r²SCAN usually opens at the 4f levels, and was 4 to 8 times too narrow in our tests on five oxides.", "The magnetic orders were compared without spin–orbit coupling, which is strong on Ru, and can change which is lowest."], "caution": "Some of these results are doubtful; see the notes after them.", "structure": {"cell": {"a": 5.864, "c": 14.446}, "sites": [["Ba", "2a", 0, 0, 0], ["Ba", "2b", "1/3", "2/3", 0.1549], ["Ba", "2b", "1/3", "2/3", 0.84], ["Yb", "2a", 0, 0, 0.2488], ["Ru", "2b", "1/3", "2/3", 0.4125], ["Ir", "2b", "1/3", "2/3", 0.5862], ["O", "6c", 0.176, 0.824, 0.3384], ["O", "6c", 0.1757, 0.8243, 0.6652], ["O", "6c", 0.4899, 0.5101, 0.4982]], "relaxed_in": "r²SCAN", "starting_structure": "a calculated one from the Alexandria database"}, "values": {"magnetic_order": "antiferromagnetic", "kind_of_order_is_decided_in_this_method": true, "net_moment_μB_per_formula_unit": 0.0, "site_moments_μB": {"Yb": [0.86, -0.86], "Ru": [1.14, -1.14], "Ir": [0.2, -0.2], "O1": [0.12, -0.12], "O2": [0.06, -0.06, 0.02, -0.02], "O3": [0.06, -0.06]}, "with_spin_orbit": {"sizes_of_spin_moments_μB": {"Yb": 0.79, "Ru": 1.17, "Ir": 0.09}}, "without_it_on_the_same_k_points": {"sizes_of_spin_moments_μB": {"Yb": 0.86, "Ru": 1.15, "Ir": 0.2}}, "list_of_orders": [{"order": "the ground state's order (spins opposed in 2/3 of the Ru–Ru pairs at 5.87 Å, none of the Yb–Yb pairs at 7.21 Å and 2/3 of the Ru–Yb pairs at 4.13 Å)", "energy_meV_per_magnetic_atom": -23}, {"order": "spins opposed in 2/3 of the Ru–Ru pairs at 5.87 Å, all of the Yb–Yb pairs at 7.21 Å and 2/3 of the Ru–Yb pairs at 4.13 Å", "energy_meV_per_magnetic_atom": -19.4}, {"order": "spins opposed in 2/3 of the Ru–Ru pairs at 5.87 Å, all of the Yb–Yb pairs at 7.21 Å and 1/3 of the Ru–Yb pairs at 4.13 Å", "energy_meV_per_magnetic_atom": -19.3}, {"order": "parallel spins", "energy_meV_per_magnetic_atom": 0}, {"order": "Ru opposed to Yb (spins opposed in none of the Ru–Ru pairs at 5.87 Å, none of the Yb–Yb pairs at 7.21 Å and all of the Ru–Yb pairs at 4.13 Å)", "energy_meV_per_magnetic_atom": 1.8}]}, "ground_state": {"method": "r²SCAN", "program": "dft", "energy_above_hull_meV_per_atom": 0}, "notes_on_the_results": {"notes": ["By their coarse meshes of k-points, the list's energies can be several meV off.", "Ru spins are opposed in 2/3 of the Ru–Ru pairs at 5.86 Å and in 2/3 at 7.98 Å. Yb spins are opposed in 2/3 of the Yb–Yb pairs at 5.86 Å and in none at 7.22 Å. The spins form alternating (110) layers, 2.9 Å apart.", "This is the lowest state found from 31 collinear starts. The list's distances and energies, per Yb or Ru atom, are from rougher runs with fewer k-points, on the structure to which parallel spins first relaxed. With the two compared states relaxed and with the full k-points, this state lies 16.5 meV per Yb or Ru atom below parallel spins. The list leaves out further states, from −13.9 up.", "The starting structure's symmetry leaves electrons in a partly filled degenerate level, which this order's lower symmetry splits. Parallel spins weren't found with the same distortion, so the small difference between the two may hold more than a coupling of the spins.", "In its magnetic order, a distortion shifts atoms by up to 0.02 Å, which is averaged out in the structure that is given.", "The ground state's band edges weren't searched for again with spin–orbit coupling, so its gap with that may be too wide."]}}